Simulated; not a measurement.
{"material": "amorphous Sn₄₈Ge₂₀In₁₆Zn₁₆ oxide", "nominal_atomic_percent": {"Ge": 7.25, "In": 5.8, "O": 63.77, "Sn": 17.39, "Zn": 5.8}, "how_its_cells_were_made": "The learned potential PET-MAD-S 1.6 cooled 6 melts of about 101 atoms (starting temperature 3200 to 3800 K) at 71 to 84 K/ps, with its pressure corrected to DFT's, to 45% of their starting temperature, and then to 300 K in a few ps. VASP, in r²SCAN+rVV10 without spin, then relaxed each glass's atoms and volume at 0 K. Springs kept the hot anions from pairing. So fast a quench leaves more disorder than a real glass has, and the composition may really crystallise or unmix.", "cell": "Number 1 of 6. One cell's values scatter about the glass's.", "atoms_in_the_cell": {"Ge": 7, "In": 6, "O": 63, "Sn": 17, "Zn": 6}, "structure": {"method": "A learned potential's quench, last relaxed in r²SCAN+rVV10 by our DFT code.", "cubic_cell_side_angstrom": 10.94, "positions_angstrom": {"Ge": [[6.44, 4.64, 5.48], [1.26, 9.75, 7.67], [5.71, 3.13, 9.94], [8.46, 8.81, 1.8], [4.22, 8.68, 3.0], [4.49, 2.75, 4.38], [2.71, 5.82, 10.4]], "In": [[10.61, 10.07, 10.66], [1.87, 10.64, 2.2], [6.6, 8.14, 5.25], [9.28, 2.54, 5.52], [3.68, 10.89, 5.46], [3.53, 4.16, 7.61]], "O": [[1.42, 7.52, 5.6], [7.46, 8.84, 0.34], [8.55, 4.41, 3.18], [1.79, 10.35, 6.13], [9.95, 8.36, 9.64], [9.75, 5.58, 0.86], [10.61, 9.24, 7.04], [9.41, 6.52, 5.34], [3.32, 1.08, 1.84], [1.63, 7.15, 10.85], [10.12, 8.67, 1.33], [5.78, 9.32, 3.51], [4.64, 2.6, 0.35], [10.91, 3.71, 6.15], [3.66, 3.58, 3.1], [0.04, 0.74, 1.4], [3.06, 9.79, 3.74], [5.96, 8.36, 8.87], [4.02, 0.16, 7.49], [6.61, 5.78, 7.09], [8.14, 1.72, 3.73], [6.16, 3.54, 3.91], [1.58, 9.76, 0.39], [5.09, 4.75, 9.51], [9.87, 0.42, 5.26], [8.02, 10.29, 8.57], [7.98, 7.9, 3.17], [3.0, 1.91, 5.01], [9.68, 0.91, 10.09], [4.88, 3.81, 5.9], [4.07, 6.23, 7.35], [8.4, 10.45, 2.53], [7.37, 10.08, 5.43], [1.98, 2.65, 7.63], [7.91, 6.22, 9.36], [3.93, 10.64, 10.08], [3.9, 7.11, 3.67], [9.19, 2.94, 1.12], [6.82, 4.03, 0.61], [4.14, 9.14, 1.3], [1.99, 2.09, 10.49], [6.27, 1.15, 2.02], [8.04, 4.13, 6.04], [10.54, 5.81, 7.62], [8.09, 8.1, 7.17], [4.53, 2.52, 8.66], [2.13, 4.94, 9.04], [6.5, 6.17, 4.58], [4.04, 7.04, 10.08], [1.11, 0.08, 8.86], [10.18, 3.62, 9.63], [8.6, 1.39, 7.2], [6.39, 1.26, 10.21], [0.93, 3.5, 1.35], [3.22, 4.99, 0.85], [7.45, 3.31, 9.17], [0.37, 5.54, 3.58], [4.6, 8.57, 6.02], [2.32, 5.07, 5.81], [10.68, 2.51, 3.72], [5.3, 1.09, 4.65], [0.33, 10.07, 3.42], [2.52, 8.73, 8.44]], "Sn": [[7.33, 3.04, 2.3], [4.92, 0.59, 0.64], [10.94, 2.27, 0.02], [8.03, 1.33, 9.08], [8.92, 10.29, 6.71], [6.81, 0.14, 3.73], [7.97, 8.42, 9.35], [8.56, 4.52, 10.55], [10.42, 4.21, 2.49], [3.33, 6.91, 5.61], [5.56, 6.43, 8.7], [2.94, 3.1, 1.33], [0.35, 5.74, 5.57], [3.0, 8.75, 10.48], [9.99, 0.65, 3.23], [2.9, 1.24, 8.82], [8.63, 6.09, 7.15]], "Zn": [[8.39, 6.18, 3.71], [1.54, 2.82, 5.62], [0.7, 9.19, 5.0], [10.66, 7.13, 0.18], [4.57, 9.34, 7.9], [0.49, 4.1, 8.21]]}}, "density": {"method": "The volume that VASP's r²SCAN+rVV10 gave after the learned potential's quench.", "known_error": "It was 4% from the measured density (root mean square) in 45 oxide glasses and dense films.", "g_per_cm3": 5.85}, "thermal_conductivity": {"method": "Calculated by the harmonic theory of Allen and Feldman, in r²SCAN+rVV10 without spin, by our plane-wave PAW DFT code. That relaxed the cell's atoms again at its volume, to 0.003 eV/Å, and found its force constants by perturbation theory, at 500 eV and Γ. They were interpolated to 4×4×4 wavevectors, with the long-ranged forces of the Born charges. A mode's diffusivity sums its couplings to the others by the heat flux, and we gave that sum's delta function a Gaussian's standard deviation of 1.1 meV, which is four spacings of the lower half of the modes. The modes have Bose–Einstein statistics, and the structure is frozen at every temperature. Anharmonicity, the long free paths of sound waves, any electrons' heat and a film's interfaces are left out.", "known_error": "It usually reads low, and it failed its check on films. For about 55 bulk oxide glasses at room temperature, it gave a median 0.8 of the measured value, and 0.65 to 1.1 for eight in ten. About a quarter of those were measured as diffusivities, which we multiplied by our own heat capacities. For 19 oxide and nitride films the median was 0.8 too, but that range was 0.5 to 1.6, and it predicted the changes between one laboratory's films no better than assuming none. In–Zn and In–Ga–Zn oxides read 0.45 to 0.75, and no oxide of Hf or Zr could be checked. Other temperatures are nearly unchecked, and the cold values can be much lower still, as Si₃N₄'s was at 100 K.", "at_300_k_w_per_m_k": 0.724, "along_x_y_and_z_at_300_k_w_per_m_k": [0.729, 0.724, 0.718], "by_temperature_w_per_m_k": {"100 K": 0.41, "150 K": 0.539, "200 K": 0.625, "250 K": 0.683, "300 K": 0.724, "400 K": 0.774, "500 K": 0.801, "600 K": 0.818}}, "dielectric_response": {"method": "Perturbation theory in r²SCAN+rVV10 by our DFT code, on a shifted 2×2×2 mesh, with the ions' part from the harmonic modes at Γ. One soft mode can dominate that part in a cell.", "known_error": "These weren't themselves checked against measurements. In 356 oxide cells both constants were a median 2% above those of a method in VASP, whose static constant erred by about 25% against measured oxides. That one was 1.6 to 1.8 times too high for five of nine films with much La or Zr, and only 0.4 to 0.6 of the four highest measured constants, those of Nb₂O₅, SrTa₂O₆, LaLuO₃ and a bismuth borate.", "electronic_dielectric_constant": 3.94, "static_dielectric_constant": 13.2, "mean_born_charges_e": {"Ge": 3.53, "In": 3.31, "O": -2.0, "Sn": 4.03, "Zn": 2.16}}, "run_times": ["r²SCAN+rVV10 relaxation, perturbation theory with a field and Allen–Feldman sums in our DFT code (99 atoms): 587 s on 16 vCPUs (AMD EPYC)."]}